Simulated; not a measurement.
{"formula": "MgTi2Se4", "space_group": "C2/m", "property": "Bader charges", "method": {"name": "r²SCAN, with Bader's analysis of the density", "program": "our DFT code", "known_error": "In our tests on over 100 crystals, our DFT code's and VASP's mean charges of an element differed by 0.01 e in the median, and by about 0.3 e at most, in perchlorates, where our DFT code's match a calculation with all the electrons."}, "notes": ["Sites are numbered by element in the order of the structure's list, and are given only where an element's atoms differ by 0.05 e or more.", "A Bader charge is not an oxidation state: in a salt it's usually smaller, and in an alloy it also counts how the atoms share the space.", "Our own script averages the atoms' charges, and gives any maximum of the density on a bond between two like atoms of a non-metal or metalloid to those atoms.", "Electrons between the atoms, as in an electride, count as an atom's unless the density has a maximum there.", "The remaining notes are on the crystal's structure and ground state.", "Without a U, r²SCAN can turn an insulating sulfide or selenide with moments into a metal, as r²SCAN did GaV₄S₈ in our tests, though most such metals had no gap in HSE06 either.", "r²SCAN can give a metal moments that are too large, or that the real one lacks, and can choose the wrong order."], "values": {"mean_charges_e": {"Mg": 1.68, "Ti": 1.59, "Se": -1.22}, "charges_of_unlike_sites_e": {"Se1": -1.15, "Se2": -1.28}, "mean_basin_volumes_Å3": {"Mg": 6.0, "Ti": 10.4, "Se": 30.2}}, "structure": {"cell": {"a": 13.949, "b": 3.668, "c": 6.39, "beta": 115.27}, "sites": [["Mg", "2a", 0, 0, 0], ["Ti", "4i", 0.2563, 0, 0.294], ["Se", "4i", 0.1193, 0, 0.4615], ["Se", "4i", 0.3596, 0, 0.0169]], "relaxed_in": "r²SCAN", "starting_structure": "a calculated one from the Alexandria database"}, "ground_state": {"method": "r²SCAN", "program": "our DFT code", "energy_above_hull_meV_per_atom": 12, "magnetic_order": "ferromagnetic"}, "run_times": {"this_property": ["Our DFT code, r²SCAN single point with Bader charges (7 atoms, 648 k-points, spin-polarised): 33 s on 16 vCPUs (AMD EPYC)."]}}